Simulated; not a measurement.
{"formula": "C4H6AgN3", "space_group": "I-42d", "property": "point defect", "of": {"defect": "Si on N's site", "site": ["N", "16e", 0.1183, 0.7194, 0.2301]}, "method": {"name": "HSE06 supercell at one k-point, with the atoms held where r²SCAN+rVV10 left them after a search in PBEsol, and corrected for its size", "program": "VASP 6.6.1, with our DFT code for the band gap and the permittivities, and pydefect 0.10.1 for the correction"}, "notes": ["Only the nearest neighbours are listed, so longer bonds may be left out.", "The remaining notes are on the crystal's structure and ground state.", "The gap in r²SCAN+rVV10 is typically 20 to 30% too narrow, by our tests."], "caution": "Some of these results are doubtful; see the notes after them.", "values": {"host_band_gap_eV": 4.28, "stable_charges": [1, 0, -1], "transition_levels": [{"charges": "+1/0", "above_valence_band_eV": 0.31, "below_conduction_band_eV": 3.96}, {"charges": "0/-1", "above_valence_band_eV": 1.99, "below_conduction_band_eV": 2.28}]}, "structure": {"cell": {"a": 14.864, "c": 4.901}, "sites": [["Ag", "8d", 0.1836, 0.25, 0.125], ["C", "16e", 0.0027, 0.639, 0.5018], ["C", "16e", 0.0325, 0.7025, 0.2869], ["N", "8d", 0.0233, 0.25, 0.125], ["N", "16e", 0.1183, 0.7194, 0.2301], ["H", "16e", 0.0483, 0.17, 0.6186], ["H", "16e", 0.0278, 0.0789, 0.8372], ["H", "16e", 0.0597, 0.619, 0.6281]], "relaxed_in": "r²SCAN+rVV10", "starting_structure": "a measured one from the Crystallography Open Database"}, "ground_state": {"method": "r²SCAN+rVV10", "program": "our DFT code", "energy_above_hull_meV_per_atom": 179, "magnetic_order": "none"}, "notes_on_the_results": {"notes": ["Charges from +1 to −1 were calculated, in a supercell of 112 atoms whose images lie 9.8 Å apart. There, at one mean-value k-point, away from Γ, VASP relaxed nine defect structures with PBEsol, and then, with r²SCAN+rVV10, the best at each charge that the defect held. A relaxation stops, often at its first step in the second functional, once it is predicted to gain under 4 meV more in the first or 8 meV in the second, and that gain is counted. One that runs out of steps may have up to 50 meV left. The size correction (after Kumagai and Oba) uses a static permittivity of 3.3 to 4.2 by axis. Of two sites it is on the one that is lowest at a charge of −1, by 1.79 eV in PBEsol. Its other charges were started only there, and on another site its levels may differ.", "VASP then ran HSE06 on three of the defect's structures and on the perfect cell, with the atoms held. Those are the states that were stable in r²SCAN or might become so, and the hybrid hasn't tested any other charge. The valence-band top is the perfect cell's highest level, moved by r²SCAN's step from its k-point to the true top, and the gap of 4.3 eV is HSE06's by our DFT code.", "As the Fermi level rises through the gap, the defect's charge goes from +1 to 0, then −1. (+1/0) lies 0.31 eV above the valence-band top and 3.96 eV below the conduction-band bottom. (0/−1) lies 1.99 eV above the valence-band top and 2.28 eV below the conduction-band bottom.", "Counting from the valence-band top, the study from r²SCAN+rVV10's energies, in the same gap, has (+1/0) at 0.35 eV; (0/−1) at 2.00 eV.", "At a charge of −1, it has 1 N at 1.75 Å and 1 C at 1.80 Å, where N had 1 C at 1.33 Å and 1 N at 1.37 Å, and lies 0.8 Å off the site, and one Ag atom has moved 0.9 Å towards the defect's site. At a charge of 0, with one unpaired electron and 61% of the atoms' spin on two C and one Si, it has 1 N at 1.73 Å and 1 C at 1.87 Å, where N had 1 C at 1.33 Å and 1 N at 1.37 Å, and lies 0.8 Å off the site, and 2 H atoms have moved 0.7 to 0.9 Å away from the defect's site. At a charge of +1, it has 1 N at 1.75 Å and 1 C at 1.90 Å, where N had 1 C at 1.33 Å and 1 N at 1.37 Å, and lies 0.9 Å off the site, and one H atom has moved 0.9 Å away from the defect's site.", "At a charge of 0, HSE06 leaves a force of 1.4 eV/Å, net of any in the perfect cell, on an atom, so that state might gain up to some tenths of an eV by relaxing.", "HSE06 often makes so wide a gap too narrow, by a few tenths of an eV or, in the widest, by over 2 eV, so levels may lie further from one edge or both than is given, and one just inside the true gap may be missed.", "The remaining notes are on the crystal's structure and ground state.", "Its volume ends 7% smaller than in the measured structure from which it began.", "Learned potentials relaxed some other structures of this formula and put them higher, and DFT didn't calculate them, so one may still be lower."], "on_the_method": {"known_error": "Only two deep acceptors' levels were checked, which were 0.06 and 0.13 eV deeper than measured."}}, "run_times": {"this_property": ["Our DFT code, r²SCAN single point (56 atoms, 24 k-points): 21 s on 4 vCPUs (AMD EPYC).", "Our DFT code, r²SCAN single point (56 atoms, 81 k-points): 20 s on 16 vCPUs (AMD EPYC).", "Our DFT code, r²SCAN single point with band energies, 2 runs (56 atoms, 24 k-points): 15 s (bands at 9 k-points) and 26 s (bands at 22 k-points) on 16 vCPUs (AMD EPYC).", "Our DFT code, HSE06 single point (56 atoms, 24 k-points): 3.0 min on 16 vCPUs (AMD EPYC).", "Our DFT code, r²SCAN single point with band energies (56 atoms, 40 k-points, bands at 4 k-points): 13 s on 16 vCPUs (AMD EPYC).", "Our DFT code, r²SCAN DFPT Γ-point phonons, permittivity and Born charges with their ground state (56 atoms, 24 k-points, further k-points of its own for the field's response): 2.2 min on 16 vCPUs (AMD EPYC).", "pydefect, finite-size charge corrections, 12 runs: 2 to 3 s each on 4 vCPUs, summing to 29 s.", "Its runs, timed or not, include those on the perfect crystal, and the semilocal search for the defect's structures."]}}